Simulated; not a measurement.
{"formula": "CeN", "space_group": "Fm-3m", "property": "the gap and the moments in HISS, a hybrid with two range separations", "method": {"name": "a middle-range hybrid, starting from the crystal as relaxed in r²SCAN", "program": "dft", "run_in": "HISS", "in_general": "HISS has exact exchange only at middle range (Lucero et al., 2012). Spin–orbit coupling and zero-point motion are left out. Allowing for those, in our tests it usually beat HSE06 in main-group semiconductors above 1.5 eV (tetrahedral ones mostly within 0.3), copper and silver halides, and wide-gap ionic crystals, though there it stays too narrow. Narrower gaps were too wide, and transition-metal oxides' by up to 3 eV. The DFT code gives the levels and the moments, and our own scripts find the band edges among them.", "caveats": ["The authors of HISS fitted its three parameters partly to the band gaps of a small set of solids, and this crystal may have been among them."]}, "notes": ["The DFT code calculated the crystal as relaxed in r²SCAN, with no atom moved and in its magnetic order, in HISS, which has exact exchange only at middle range, on PBE: at most 36%, where two electrons are 0.8 Å apart, and none where they meet or are far apart."], "structure": {"cell": {"a": 5.08}, "sites": [["Ce", "4a", 0, 0, 0], ["N", "4b", 0.5, 0.5, 0.5]], "relaxed_in": "r²SCAN", "starting_structure": "a measured one from the Crystallography Open Database"}, "values": {"band_gap_by_HISS_in_eV": 0.38, "excess_of_the_least_direct_gap_over_the_band_gap_by_HISS_in_eV": 0}, "notes_on_the_results": {"notes": ["Band gap (HISS): 0.38 eV, direct, at X. Both edges belong to the majority spin.", "Band gap (r²SCAN): none, so it is a metal. The density of states at the Fermi level, averaged over about 0.1 eV, is 0.88 per eV per atom. Its spin polarisation is 66%, in favour of the majority spin.", "Moments in HISS: Ce 0.93 (0.60 before) μB, with a net moment of 1.00 μB per formula unit."]}, "run_times": {"this_calculation": ["HISS single point with band energies, 4 runs (2 atoms, 432 k-points, spin-polarised): from 36 s (bands at 4 k-points) to 2.2 min (bands at 5 k-points) on 16 vCPUs (AMD EPYC), summing to 4.7 min.", "PBEsol+U single point, 2 runs (2 atoms, 4×4×4 k-mesh, spin-polarised): 2 to 3 s each on 4 vCPUs (Intel Xeon).", "PBEsol+U search for the lowest filling of the orbitals (2 atoms, 4×4×4 k-mesh, spin-polarised, light settings): 8 s on 4 vCPUs (AMD EPYC).", "Together these used 76 vCPU-minutes."]}}